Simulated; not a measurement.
{"formula": "Sr2CdWO6", "space_group": "Fm-3m", "property": "effective masses", "method": {"name": "r²SCAN without spin–orbit coupling or phonons, as the bare bands' conductivity masses, averaged over each edge's carriers at 300 K", "program": "The DFT code and BoltzTraP2 26.3.1", "known_error": "In our tests against HSE06 with spin–orbit coupling, r²SCAN's mean masses were 8% off for the electrons of 12 semiconductors and 13% off for the holes of nine, which were mostly too light."}, "notes": ["The distance to the next band is the least at one k-point, among the states within 0.1 eV of the edge.", "Spin–orbit coupling on its heavy atoms can change the masses markedly.", "The remaining notes are on the crystal's structure and ground state.", "A real form can lie above another if it is made at high pressure or temperature. DFT can also misrank two forms, as r²SCAN puts rutile above anatase, and hcp Co above bcc.", "In a wide-gap oxide of Ti, V, Nb, Ta, Mo or W, the gap in r²SCAN is typically 0 to 15% below the measured edge of absorption, by our tests.", "With spin–orbit coupling a gap in r²SCAN is usually too narrow, so it needn't be nearer the real one than the gap without."], "caution": "The crystal's structure or ground state is in some doubt; see the notes after the results.", "values": {"electron_mass_mₑ": 2.3, "electron_density_of_states_mass_mₑ": 5.0, "effective_density_of_conduction_states_at_300_K_per_cm3": 2.8e+20, "conduction_bottom_at": "X", "distance_to_the_next_conduction_band_eV": 0.5, "hole_mass_mₑ": 0.72, "hole_density_of_states_mass_mₑ": 7.9, "effective_density_of_valence_states_at_300_K_per_cm3": 5.6e+20, "valence_top_at": "L", "distance_to_the_next_valence_band_eV": 0.0}, "structure": {"cell": {"a": 8.227}, "sites": [["Sr", "8c", 0.25, 0.25, 0.25], ["Cd", "4a", 0, 0, 0], ["W", "4b", 0.5, 0.5, 0.5], ["O", "24e", 0.2682, 0, 0]], "relaxed_in": "r²SCAN", "starting_structure": "a calculated one from the Materials Project"}, "ground_state": {"method": "r²SCAN", "program": "dft", "energy_above_hull_meV_per_atom": 69, "magnetic_order": "none"}, "notes_on_the_results": {"notes": ["Two bands meet at the valence top, to within 5 meV.", "The remaining notes are on the crystal's structure and ground state.", "The crystal lies 69 meV per atom above another structure of this formula, one from the Materials Project in space group P2_1/c."]}, "run_times": {"this_property": ["r²SCAN single point with band energies, 3 runs (10 atoms, 4×4×4 k-mesh): from 7 s (bands at 2 k-points) to 15 s (bands at 124 k-points) on 4 vCPUs, summing to 30 s.", "r²SCAN single point with band energies, 4 runs (10 atoms, 4×4×4 k-mesh): from 7 s (bands at 249 k-points) to 13 s (bands at 320 k-points) on 16 vCPUs (AMD EPYC), summing to 39 s.", "BoltzTraP2, band interpolation and Boltzmann transport (10 atoms, 6 bands, 608 irreducible k-points): 18 s on 4 vCPUs (AMD EPYC).", "Together these used 14 vCPU-minutes."]}}